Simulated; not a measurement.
{"formula": "RbLaMnS3", "space_group": "Cmcm", "property": "band gap", "method": {"name": "HSE06, without phonons or spin–orbit coupling", "program": "dft", "known_error": "In our tests on eight chalcogenides of divalent manganese, HSE06 missed the measured gap by 0.3 eV on average, and was about 1 eV too narrow in the one oxide."}, "notes": ["Whether the gap is direct is judged in the zone of the magnetic cell, which is twice as large as the crystal's primitive cell and folds its bands.", "Excitations within a partly filled d shell can absorb light far below this gap.", "The remaining notes are on the crystal's structure and ground state.", "r²SCAN+rVV10 can choose the wrong magnetic order, or give one to a crystal that really has none."], "structure": {"cell": {"a": 4.212, "b": 14.254, "c": 11.254}, "sites": [["Rb", "4c", 0, 0.2585, 0.25], ["La", "4a", 0, 0, 0], ["Mn", "4c", 0, 0.5368, 0.25], ["S", "4c", 0, 0.9455, 0.25], ["S", "8f", 0, 0.375, 0.5731]], "relaxed_in": "r²SCAN+rVV10", "starting_structure": "a calculated one from the Alexandria database"}, "values": {"band_gap_eV": 3.03, "gap_type": "indirect", "least_direct_gap_eV": 3.09}, "ground_state": {"method": "r²SCAN+rVV10", "program": "dft", "energy_above_hull_meV_per_atom": 45, "band_gap_eV": 2.0, "magnetic_order": "antiferromagnetic"}, "run_times": {"this_property": ["HSE06 single point with band energies (24 atoms, 12 k-points, bands at 7 k-points, spin-polarised): 36 s on 32 vCPUs (Intel Xeon)."]}}